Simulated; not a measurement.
{"formula": "Li4BeH6", "space_group": "Cc", "property": "spin–orbit splittings at the band edges", "method": {"name": "r²SCAN with spin–orbit coupling", "program": "dft", "known_error": "In our tests on 11 semiconductors with no atom heavier than tellurium, r²SCAN's split-off energies were typically 5% under the measured ones (in Carrier and Wei, arXiv:cond-mat/0403409), while its gaps are usually too narrow, and its spin splittings have had only one test against measurement (Sakano et al., arXiv:1205.3005)."}, "notes": ["The bands, and so the gap, were made self-consistent with spin–orbit coupling, with no atom moved.", "Coordinates of k are in the reciprocal axes of the conventional cell.", "The remaining notes are on the crystal's structure and ground state.", "The gap in r²SCAN is typically 20 to 30% too narrow, by our tests."], "values": {"r²SCAN_gap_without_the_coupling_eV": 5.12, "r²SCAN_gap_with_the_coupling_eV": 5.12, "valence_top_at": "near k = (0, 0.67, 0)", "conduction_bottom_at": "near k = (0, 0.06, 0.01)", "valence_spin_splitting_meV": 0, "conduction_spin_splitting_meV": 0}, "structure": {"cell": {"a": 9.112, "b": 5.125, "c": 9.211, "beta": 112.44}, "sites": [["Li", "4a", 0, 0.0921, 0], ["Li", "4a", 0.1278, 0.3075, 0.3455], ["Li", "4a", 0.3072, 0.3757, 0.6847], ["Li", "4a", 0.346, 0.1098, 0.9927], ["Be", "4a", 0.0662, 0.2222, 0.7494], ["H", "4a", 0.1077, 0.4534, 0.6841], ["H", "4a", 0.1295, 0.26, 0.9165], ["H", "4a", 0.1387, 0.0013, 0.2106], ["H", "4a", 0.3207, 0.244, 0.505], ["H", "4a", 0.3978, 0.2944, 0.1836], ["H", "4a", 0.4473, 0.2853, 0.8818]], "relaxed_in": "r²SCAN", "starting_structure": "a calculated one from the Alexandria database"}, "ground_state": {"method": "r²SCAN", "program": "dft", "energy_above_hull_meV_per_atom": 20, "magnetic_order": "none"}, "notes_on_the_results": {"notes": ["Without the coupling, neither edge is a threefold level that lies clear of the other bands, so no split-off energy is given.", "Spins at the valence edge: the band's two branches lie within 1 meV of each other. The edge is a valley away from the k-points at which time reversal makes them meet, so it has no linear coefficient.", "Spins at the conduction edge: the band's two branches lie within 1 meV of each other. The edge lies 0.069 Å⁻¹ from Γ, where time reversal makes them meet, and 1.3 meV lower than the band there. That is more than the splitting, so the edge has been moved by something else, and no linear coefficient describes it."]}, "run_times": {"this_property": ["r²SCAN+SOC single point with band energies (22 atoms, 64 k-points, with a search for the band edges over many further k-points): 23 s on 16 vCPUs (Intel Xeon)."]}}